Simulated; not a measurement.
{"formula": "C17H13FO4S", "space_group": "P-1", "property": "Bader charges", "method": {"name": "r²SCAN+rVV10, with Bader's analysis of the density", "program": "our DFT code", "known_error": "In our tests on over 100 crystals, our DFT code's and VASP's mean charges of an element differed by 0.01 e in the median, and by about 0.3 e at most, in perchlorates, where our DFT code's match a calculation with all the electrons."}, "notes": ["Sites are numbered by element in the order of the structure's list, and are given only where an element's atoms differ by 0.05 e or more.", "A Bader charge is not an oxidation state: in a salt it's usually smaller, and in an alloy it also counts how the atoms share the space.", "Our own script averages the atoms' charges, and gives any maximum of the density on a bond between two like atoms of a non-metal or metalloid to those atoms.", "The remaining notes are on the crystal's structure and ground state.", "In a crystal of molecules, the gap in r²SCAN+rVV10 was typically 35 to 45% narrower than by G₀W₀ in our tests."], "values": {"mean_charges_e": {"C": 0.18, "H": 0.07, "O": -1.18, "S": 1.34, "F": -0.69}, "charges_of_unlike_sites_e": {"C1": -0.04, "C2": 0.07, "C3": 0.03, "C4": 0.5, "C5": 0.0, "C6": 0.96, "C7": 0.47, "C8": -0.13, "C9": 0.44, "C10": 0.03, "C11": 0.46, "C12": 0.47, "C13": 0.02, "C14": 0.0, "C15": -0.03, "C16": 0.05, "C17": -0.18, "H1": 0.06, "H2": 0.04, "H3": 0.09, "H4": 0.1, "H5": 0.01, "H6": 0.09, "H7": 0.09, "H8": 0.07, "H9": 0.07, "H10": 0.06, "H11": 0.1, "H12": 0.06, "H13": 0.13, "O1": -1.12, "O2": -1.16, "O3": -1.12, "O4": -1.33}, "mean_basin_volumes_Å3": {"C": 9.3, "H": 6.2, "O": 15.2, "S": 15.6, "F": 16.1}}, "structure": {"cell": {"a": 6.966, "b": 9.469, "c": 10.525, "alpha": 92.81, "beta": 96.46, "gamma": 104.61}, "sites": [["C", "2i", 0.0964, 0.3706, 0.3945], ["C", "2i", 0.1689, 0.748, 0.312], ["C", "2i", 0.1946, 0.0958, 0.8586], ["C", "2i", 0.2008, 0.7392, 0.1856], ["C", "2i", 0.2099, 0.0411, 0.7367], ["C", "2i", 0.2349, 0.6609, 0.9876], ["C", "2i", 0.229, 0.8902, 0.3692], ["C", "2i", 0.2437, 0.3592, 0.3013], ["C", "2i", 0.2529, 0.2456, 0.8875], ["C", "2i", 0.2797, 0.1358, 0.6436], ["C", "2i", 0.2894, 0.0765, 0.5158], ["C", "2i", 0.2865, 0.8613, 0.122], ["C", "2i", 0.3155, 0.0144, 0.3084], ["C", "2i", 0.3262, 0.3428, 0.7999], ["C", "2i", 0.3377, 0.2868, 0.6777], ["C", "2i", 0.3475, 0.0015, 0.179], ["C", "2i", 0.3537, 0.1337, 0.4053], ["H", "2i", 0.0394, 0.6104, 0.6564], ["H", "2i", 0.0504, 0.2691, 0.4407], ["H", "2i", 0.1001, 0.6546, 0.3612], ["H", "2i", 0.122, 0.6196, 0.905], ["H", "2i", 0.1608, 0.4598, 0.4689], ["H", "2i", 0.1405, 0.0232, 0.9304], ["H", "2i", 0.1706, 0.9238, 0.714], ["H", "2i", 0.1815, 0.2736, 0.2236], ["H", "2i", 0.3004, 0.4624, 0.2591], ["H", "2i", 0.3675, 0.6199, 0.9822], ["H", "2i", 0.3676, 0.46, 0.8239], ["H", "2i", 0.392, 0.3624, 0.6079], ["H", "2i", 0.4199, 0.094, 0.1299], ["O", "2i", 0.1512, 0.6167, 0.1027], ["O", "2i", 0.2121, 0.9278, 0.4933], ["O", "2i", 0.2924, 0.8172, -0.0031], ["O", "2i", 0.3982, 0.6853, 0.7215], ["S", "2i", 0.4678, 0.3173, 0.3799], ["F", "2i", 0.2364, 0.3, 1.006]], "relaxed_in": "r²SCAN+rVV10", "starting_structure": "a measured one from the Crystallography Open Database"}, "ground_state": {"method": "r²SCAN+rVV10", "program": "our DFT code", "energy_above_hull_meV_per_atom": 278, "magnetic_order": "none"}, "notes_on_the_results": {"notes": ["The remaining notes are on the crystal's structure and ground state.", "Its volume ends 5% smaller than in the measured structure from which it began. The calculation leaves out thermal and zero-point expansion."]}, "run_times": {"this_property": ["Our DFT code, r²SCAN+rVV10 single point with Bader charges (72 atoms, 72 k-points): 64 s on 16 vCPUs (Intel Xeon)."]}}